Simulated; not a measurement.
{"formula": "Ca2Ir2ZnSn3", "space_group": "Cm", "property": "optical response and colour of a metal", "method": {"name": "r²SCAN", "program": "dft", "known_error": "In our tests on 21 metals, its reflectance near 633 nm missed the measured one by 4 percentage points in the median, but by 19 to 28 in copper, TiN and AuAl₂, and in an earlier test by 38 in VN."}, "notes": ["The spectrum is that of independent particles, without local fields or spin–orbit coupling. The free electrons' damping isn't calculated, but taken as 0.1 eV. The transitions between bands are smeared by 0.1 eV, and their lifetimes, which would smooth peaks and dips, are left out.", "A reflectance is a flat surface's at normal incidence, and the colour is that of its mirror reflection in daylight. They and ε are means over polarisations. The film is free-standing and has that mean ε, and the sunlight is AM1.5G. The sphere is far smaller than the wavelength, and a value for a range is a mean over photon energy.", "The lowest plasmon is taken as the first energy at which ε₁ rises through zero with an ε₂ under 2, or under 5 if that zero is sharp. The strongest peak of energy loss can lie far higher. Over 8 eV ε₁ often grazes zero, so the plasmon can be many eV wide, and another zero could have counted. Its energy hasn't been tested against measurement."], "structure": {"cell": {"a": 10.652, "b": 4.307, "c": 7.519, "beta": 89.86}, "sites": [["Ca", "2a", 0, 0, 0], ["Ca", "2a", 0.1336, 0, 0.5227], ["Ir", "2a", 0.2762, 0, 0.0076], ["Ir", "2a", 0.8503, 0, 0.5036], ["Zn", "2a", 0.7246, 0, 0.8088], ["Sn", "2a", 0.4134, 0, 0.7105], ["Sn", "2a", 0.4189, 0, 0.305], ["Sn", "2a", 0.7084, 0, 0.1999]], "relaxed_in": "r²SCAN", "starting_structure": "a calculated one from the Open Quantum Materials Database"}, "values": {"unscreened_plasma_energy_of_free_electrons_eV": 4.11, "least_unscreened_plasma_energy_over_polarisations_eV": 3.15, "polarisation_of_plasmon_and_onset": "in the direction in which the crystal conducts best", "lowest_plasmon_eV": 13.87, "interband_onset_eV": null, "reflectance_percent": {"450 nm": 42, "550 nm": 46, "633 nm": 50, "650 nm": 52}, "permittivity_at_633_nm": {"ε1": -0.23, "ε2": 12}, "interband_ε2": {"0.5 eV": 55, "0.75 eV": 40, "1 eV": 24, "1.25 eV": 19, "1.5 eV": 19, "2 eV": 12, "3 eV": 11, "5 eV": 7.3}, "plasmonic_quality_−ε1/ε2_at_633_nm": 0.02, "colour_CIELAB": {"L*": 73, "a*": 1, "b*": 4, "C*": 4}, "sunlight_absorbed_by_an_opaque_piece_percent": 45, "daylight_through_a_10_nm_film_percent": 34, "width_of_hyperbolic_range_eV": 0.0, "absorption_of_a_small_sphere_in_water_um2_per_um3": {"400 to 700 nm": 19, "700 to 1350 nm": 6.6}, "mean_interband_ε2_from_800_to_2500_nm": 29}, "ground_state": {"method": "r²SCAN", "program": "dft", "energy_above_hull_meV_per_atom": 15, "magnetic_order": "none"}, "notes_on_the_results": {"notes": ["The free electrons' plasma energy is 4.11 eV (4.9 along b, 4.1 nearly perpendicular to the ab plane and 3.1 at 3° from a). The plasmon is given for light polarised in the direction in which the crystal conducts best. That polarisation's ε₁ first rises through zero at 2.21 eV, but with an ε₂ of 9.9 that is too damped to count as a plasmon. The lowest zero that is sharp, or has little loss, is the plasmon at 13.87 eV.", "For light polarised in the direction in which the crystal conducts best, the ε₂ of the transitions between bands is already over 1 at 0.3 eV, the lowest energy that is looked at, so no onset is given. A clear window, in which it stays under 1 just above the plasmon, is looked for only where the plasmon lies under 5 eV.", "At 633 nm, by axis, ε is −5.2 + 9.4i along b, −1.5 + 11i along c and 6.0 + 16i perpendicular to the bc plane. Depending on the polarisation, the reflectance runs from 45 to 56%, a contrast of 10 points by the unrounded values.", "The absorption of a small sphere of it in water has no strong, clear peak between 0.5 and 5 eV, but rises to 59 μm² per μm³ by 5 eV. The sphere's plasmon needs ε₁ near −3.5 and a small ε₂.", "From 3.40 eV to 5.96 eV, ε₁ is negative for one polarisation and positive for another, and that is the widest of several such stretches. But to count as hyperbolic it has to be larger in size than ε₂ in both, and no such range is 0.05 eV wide. Within that stretch it comes nearest at 4.24 eV, where ε is −2.6 + 10i along c and 1.7 + 7.7i along b."]}, "run_times": {"this_property": ["r²SCAN single point with independent-particle optics (8 atoms, 320 k-points, 80-point k-mesh for the optics, 126 bands, k·p interpolation between the k-points): 2.3 min on 4 vCPUs (AMD EPYC)."]}}